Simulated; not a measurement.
{"formula": "MnCrO4", "space_group": "C2/m", "property": "electric field gradients and quadrupole couplings", "method": {"name": "r²SCAN+U (U = 1.7 eV on Mn and 1 eV on Cr)", "program": "dft", "known_error": "In our tests on 74 crystals, none a known magnet or with a U, 83 quadrupole couplings lay typically 10% from the measured ones, but small ones can be far off, and in four salts with nearly degenerate d orbitals Fe's Mössbauer splittings were mostly 1.6 to 3 times too large."}, "notes": ["The gradients are for atoms at rest. Vzz is the tensor's principal value of largest size. A coupling is the size of eQVzz/h, for the isotope's tabulated quadrupole moment Q (Stone, IAEA, INDC(NDS)-0833, 2021). A site's number counts its element's sites in the structure's order.", "The gradients are those of the magnetic state, whose order, uneven filling of the orbitals or slight distortion can give a site a gradient or an asymmetry that the structure's symmetry forbids. Where it makes a site's atoms differ, the largest is given. An NQR line leaves out the hyperfine field of that order, which would split it.", "The remaining notes are on the crystal's structure and ground state.", "In our tests on oxides of divalent Mn or Ni, the gap in r²SCAN with a U was mostly too narrow, by up to 1.8 eV.", "r²SCAN+U can choose the wrong magnetic order, or give one to a crystal that really has none."], "caution": "Some of these results are doubtful; see the notes after them.", "values": {"sites": {"Mn1": {"Vzz_1e21_V_per_m2": 2.31, "asymmetry": 0.39, "Vzz_axis": "at 54° to its shortest bond (to O)", "isotope": "55Mn", "quadrupole_coupling_size_MHz": 18.5, "highest_NQR_line_MHz": 5.39}, "Mn2": {"Vzz_1e21_V_per_m2": -1.24, "asymmetry": 0.62, "Vzz_axis": "at 85° to its shortest bond (to O)", "isotope": "55Mn", "quadrupole_coupling_size_MHz": 9.9, "highest_NQR_line_MHz": 2.79}, "Cr1": {"Vzz_1e21_V_per_m2": 2.13, "asymmetry": 0.39, "isotope": "53Cr", "quadrupole_coupling_size_MHz": 7.72, "highest_NQR_line_MHz": 3.96}, "Cr2": {"Vzz_1e21_V_per_m2": 2.77, "asymmetry": 0.55, "isotope": "53Cr", "quadrupole_coupling_size_MHz": 10.1, "highest_NQR_line_MHz": 5.28}, "O1": {"Vzz_1e21_V_per_m2": 3.74, "asymmetry": 0.05, "isotope": "17O", "quadrupole_coupling_size_MHz": 2.32, "highest_NQR_line_MHz": 0.694}, "O2": {"Vzz_1e21_V_per_m2": -4.49, "asymmetry": 0.84, "isotope": "17O", "quadrupole_coupling_size_MHz": 2.78, "highest_NQR_line_MHz": 0.755}, "O3": {"Vzz_1e21_V_per_m2": 4.48, "asymmetry": 0.96, "isotope": "17O", "quadrupole_coupling_size_MHz": 2.77, "highest_NQR_line_MHz": 0.739}, "O4": {"Vzz_1e21_V_per_m2": 4.16, "asymmetry": 0.56, "isotope": "17O", "quadrupole_coupling_size_MHz": 2.58, "highest_NQR_line_MHz": 0.733}, "O5": {"Vzz_1e21_V_per_m2": 4.21, "asymmetry": 0.99, "isotope": "17O", "quadrupole_coupling_size_MHz": 2.6, "highest_NQR_line_MHz": 0.69}}}, "structure": {"cell": {"a": 10.07, "b": 9.298, "c": 6.844, "beta": 103.63}, "sites": [["Mn", "4g", 0, 0.1857, 0], ["Mn", "4i", 0.2084, 0, 0.3697], ["Cr", "4h", 0, 0.255, 0.5], ["Cr", "4i", 0.274, 0, 0.911], ["O", "4i", 0.1439, 0, 0.0372], ["O", "4i", 0.2106, 0, 0.6698], ["O", "8j", 0.0447, 0.1561, 0.3193], ["O", "8j", 0.1313, 0.352, 0.6039], ["O", "8j", 0.1381, 0.3545, 0.0249]], "relaxed_in": "r²SCAN+U (U = 1.7 eV on Mn and 1 eV on Cr)", "starting_structure": "a calculated one from the Materials Project"}, "ground_state": {"method": "r²SCAN+U", "program": "dft", "energy_above_hull_meV_per_atom": 85, "magnetic_order": "antiferromagnetic"}, "notes_on_the_results": {"notes": ["By Löwdin's projections, Mn1's d orbitals hold 5.15 electrons, and dxy + dx²−y² − (dxz + dyz)/2 − dz² is 0.00, with z along the axis of Vzz; Mn2's d orbitals hold 5.14 electrons, and dxy + dx²−y² − (dxz + dyz)/2 − dz² is 0.00, with z along the axis of Vzz. These counts move charge from anions to cations, so they compare only between sites with like neighbours, and to about 0.03 electron. A positive imbalance makes Vzz more positive, but uneven p orbitals, which aren't counted, often outweigh it.", "Where the asymmetry is near 1, Vzz's sign and axis say little.", "The remaining notes are on the crystal's structure and ground state.", "Another structure of this formula, one built by analogy with a form of MnMoO₄, in space group P2/c, lies 39 meV per atom below the crystal.", "Another structure of this formula, a measured one (COD 4336422) in space group Cmcm, lies 17 meV per atom below the crystal."]}, "run_times": {"this_property": ["r²SCAN+U single point with electric field gradients (48 atoms, 72 k-points, spin-polarised): 5.0 min on 16 vCPUs (Intel Xeon).", "r²SCAN+U single point (48 atoms, 72 k-points, spin-polarised): 4.5 min on 16 vCPUs (Intel Xeon).", "Together these used 2.5 vCPU-hours."]}}